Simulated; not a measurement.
{"formula": "C9H7NaO7", "space_group": "P-1", "property": "band gap under pressure", "method": {"name": "r²SCAN+rVV10, from cells of slightly less and more volume with the shape and atoms relaxed, at 0 K", "program": "dft", "known_error": "In our tests of r²SCAN on nine mostly stiff crystals without moments, the gap's dE/d ln V was on average 1.0 eV from the measured one and its dE/dP 7 meV per GPa, though a soft crystal's error per GPa can be many times that."}, "notes": ["The remaining notes are on the crystal's structure and ground state.", "The gap in r²SCAN+rVV10 is typically 20 to 30% too narrow, by our tests."], "caution": "Some of these results are doubtful; see the notes after them.", "values": {"gap_slope_with_pressure_meV_per_GPa": -44.5, "gap_slope_with_log_volume_eV": 0.93, "least_direct_gap_slope_with_log_volume_eV": 0.7, "hydrostatic_bulk_modulus_GPa": 20.9}, "structure": {"cell": {"a": 6.873, "b": 6.876, "c": 10.524, "alpha": 87.86, "beta": 83.17, "gamma": 68.17}, "sites": [["Na", "2i", 0.2163, 0.3234, 0.4123], ["H", "2i", -0.0317, 0.8238, 0.0876], ["H", "2i", 0.0684, 0.3396, 0.1588], ["H", "2i", 0.1146, 0.7573, 0.6942], ["H", "2i", 0.2013, 0.513, 0.6757], ["H", "2i", 0.2403, 0.9853, 0.5739], ["H", "2i", 0.2375, 0.7695, 0.8999], ["H", "2i", 0.3004, 0.2667, 0.8519], ["C", "2i", 0.0244, 0.8289, 0.3367], ["C", "2i", 0.1273, 0.8071, 0.1012], ["C", "2i", 0.1827, 0.8123, 0.2236], ["C", "2i", 0.2773, 0.776, 0.9958], ["C", "2i", 0.3599, 0.2854, 0.1031], ["C", "2i", 0.3899, 0.7861, 0.2409], ["C", "2i", 0.4441, 0.8089, 0.3722], ["C", "2i", 0.4605, 0.2466, 0.865], ["C", "2i", 0.4835, 0.7499, 0.0122], ["O", "2i", 0.0533, 0.693, 0.4185], ["O", "2i", 0.0769, 0.6348, 0.7111], ["O", "2i", 0.1497, 0.0034, 0.6629], ["O", "2i", 0.1688, 0.3104, 0.0771], ["O", "2i", 0.309, 0.9618, 0.4368], ["O", "2i", 0.3872, 0.3154, 0.5921], ["O", "2i", 0.4057, 0.292, 0.2113]], "relaxed_in": "r²SCAN+rVV10", "starting_structure": "a measured one from the Crystallography Open Database"}, "ground_state": {"method": "r²SCAN+rVV10", "program": "dft", "energy_above_hull_meV_per_atom": 132, "band_gap_eV": 3.44, "magnetic_order": "none"}, "notes_on_the_results": {"notes": ["With 2% less and more volume (steps of 0.02 in ln V), and the shape and atoms relaxed, the pressure changes by +0.44 and −0.39 GPa, which is a bulk modulus of 20.9 GPa. Each 1% of volume changes a by 0.55%, b by 0.62% and c by 0.10%, and the angles too.", "The r²SCAN+rVV10 gap changes by −17 meV when squeezed and by +20 meV when stretched, so dE/d ln V is 0.93 eV and dE/dP is −44.5 meV per GPa.", "The least direct gap changes by −17 meV when squeezed and by +11 meV when stretched, so its dE/d ln V is 0.70 eV and its dE/dP is −33.7 meV per GPa.", "A slope of under 1 eV in the volume is within the method's error, so even its sign is unsure.", "The remaining notes are on the crystal's structure and ground state.", "Its volume ends 5% smaller than in the measured structure from which it began."]}, "run_times": {"this_property": ["r²SCAN+rVV10 relaxation in a fixed cell, 11 runs (48 atoms, 90 k-points): from 38 s (4 steps) to 82 s (8 steps) on 16 vCPUs, summing to 11 min.", "r²SCAN+rVV10 single point with band energies, 3 runs (48 atoms, 24 k-points, bands at 47 k-points): 8 to 14 s each on 16 vCPUs (AMD EPYC), summing to 35 s.", "Together these used 3.1 vCPU-hours."]}}